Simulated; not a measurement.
{"formula": "Ti2AgZn", "space_group": "P4mm", "property": "Bader charges", "method": {"name": "r²SCAN, with Bader's analysis of the density", "program": "our DFT code", "known_error": "In our tests on over 100 crystals, our DFT code's and VASP's mean charges of an element differed by 0.01 e in the median, and by about 0.3 e at most, in perchlorates, where our DFT code's match a calculation with all the electrons."}, "notes": ["A Bader charge is not an oxidation state: in a salt it's usually smaller, and in an alloy it also counts how the atoms share the space.", "Our own script averages the atoms' charges, and gives any maximum of the density on a bond between two like atoms of a non-metal or metalloid to those atoms.", "Electrons between the atoms, as in an electride, count as an atom's unless the density has a maximum there."], "caution": "Some of these results are doubtful; see the notes after them.", "values": {"mean_charges_e": {"Ti": null, "Ag": -0.64, "Zn": -0.38}, "mean_basin_volumes_Å3": {"Ti": 14.0, "Ag": 19.6, "Zn": 16.3}, "electrons_outside_the_atoms_per_formula_unit": null}, "structure": {"cell": {"a": 2.909, "c": 7.702}, "sites": [["Ti", "1a", 0, 0, 0], ["Ti", "1b", 0.5, 0.5, 0.2503], ["Ag", "1a", 0, 0, 0.5206], ["Zn", "1b", 0.5, 0.5, 0.7524]], "relaxed_in": "r²SCAN", "starting_structure": "a calculated one from the Alexandria database"}, "ground_state": {"method": "r²SCAN", "program": "our DFT code", "energy_above_hull_meV_per_atom": 53, "magnetic_order": "none"}, "notes_on_the_results": {"notes": ["The density has maxima away from the nuclei, whose 0.28 electrons per formula unit belong to no atom.", "Some are so faint that a small change of the density could remove them. Ti has +0.65 e with them and about +0.51 without, so its charge is not settled."]}, "run_times": {"this_property": ["Our DFT code, r²SCAN single point with Bader charges (4 atoms, 3,072 k-points): 39 s on 4 vCPUs (AMD EPYC)."]}}